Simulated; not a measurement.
{"formula": "SiC", "space_group": "R3m", "property": "point defect", "of": {"defect": "interstitial C"}, "method": {"name": "r²SCAN supercell at one k-point, searched from several starting structures in PBEsol, corrected for its size, and set against HSE06's band edges", "program": "VASP 6.6.1, with our DFT code for the band edges and the permittivity, and pydefect 0.10.1 for the correction", "known_error": "This sort of defect wasn't checked systematically, but donors' levels deeper than 0.1 eV were 0.4 eV from measured ones on average, and anion vacancies' 0.6 eV; formation energies were 0.5 eV off for Schottky and Frenkel pairs, nearly all in halides, and a like calculation of neutral oxygen vacancies was 0.8 eV off."}, "notes": ["Charges from +4 to −2 were calculated, in a supercell of 126 atoms whose images lie 9.2 Å apart. There, at one mean-value k-point, away from Γ, VASP relaxed 31 defect structures with PBEsol, and then, with r²SCAN, the best at each charge that the defect held. A relaxation stops, often at its first step in the second functional, once it is predicted to gain under 4 meV more in the first or 8 meV in the second, and that gain is counted. One that runs out of steps may have up to 50 meV left. The size correction (after Kumagai and Oba) uses a static permittivity of 9.8 to 10.2 by axis.", "The remaining notes are on the crystal's structure and ground state.", "The gap in r²SCAN is typically 20 to 30% too narrow, by our tests."], "caution": "Some of these results are doubtful; see the notes after them.", "structure": {"cell": {"a": 3.079, "c": 52.864}, "sites": [["Si", "3a", 0, 0, 0], ["Si", "3a", 0, 0, 0.0953], ["Si", "3a", 0, 0, 0.2381], ["Si", "3a", 0, 0, 0.381], ["Si", "3a", 0, 0, 0.5238], ["Si", "3a", 0, 0, 0.6191], ["Si", "3a", 0, 0, 0.8095], ["C", "3a", 0, 0, 0.0357], ["C", "3a", 0, 0, 0.131], ["C", "3a", 0, 0, 0.2739], ["C", "3a", 0, 0, 0.4168], ["C", "3a", 0, 0, 0.5595], ["C", "3a", 0, 0, 0.6548], ["C", "3a", 0, 0, 0.8453]], "relaxed_in": "r²SCAN", "starting_structure": "a calculated one from the Materials Project"}, "values": {"host_band_gap_eV": 2.74, "stable_charges": [2, 1, 0], "transition_levels": [{"charges": "+2/+1", "above_valence_band_eV": 0.8, "below_conduction_band_eV": 1.94}, {"charges": "+1/0", "above_valence_band_eV": 1.59, "below_conduction_band_eV": 1.14}], "formation_energy_with_fermi_level_at_valence_band_top_eV": {"+2": 4.04, "+1": 4.83, "0": 6.43, "-1": 9.26, "-2": 12.4}, "formation_energy_with_fermi_level_in_mid_gap_eV": 6.2, "growth_for_these_energies": {"favours_the_defect": "most", "chemical_potentials_from_elements_at_0_K_eV": {"C": 0.0}, "in_equilibrium_with": ["elemental C"]}, "opposite_growth": {"chemical_potentials_from_elements_at_0_K_eV": {"C": -0.6}, "in_equilibrium_with": ["elemental Si"], "adds_to_formation_energy_eV": 0.6}, "unpaired_electrons": {"+2": 0, "+1": 1, "0": 2}, "capture_of_a_carrier": {"charge_before": 0, "captures": "hole", "zero_phonon_line_eV": 1.59, "relaxation_energy_eV": 0.38, "mean_phonon_energy_meV": 117, "huang_rhys_factor": 3.3, "classical_barrier_to_nonradiative_capture_eV": 0.96, "emission_peak_if_radiative_eV": 1.21, "emission_width_at_300_K_eV": 0.5}}, "ground_state": {"method": "r²SCAN", "program": "our DFT code", "energy_above_hull_meV_per_atom": 0, "magnetic_order": "none"}, "notes_on_the_results": {"notes": ["Aligned by the mean electrostatic potential, HSE06's valence-band top lies 0.49 eV below r²SCAN's, and its conduction-band bottom 0.02 eV above r²SCAN's, whose gap is 2.22 eV with the supercell's settings. Unless it is said below, a deep level stays put while those edges move, so its depth changes by that edge's shift.", "No negative state was found to be stable in the gap (though the crossing (0/−1) lies only 0.10 eV inside the conduction band).", "At a charge of +2, it has 1 C at 1.27 Å, and one C atom has moved 0.7 Å away from it. At a charge of +1, with one unpaired electron and 55% of the atoms' spin on one C, it has 1 C at 1.31 Å. At a charge of 0, with two unpaired electrons and 69% of the atoms' spin on two C, it has 1 C at 1.35 Å.", "At a charge of −2 it or the atoms near it can rearrange, but the best such structure that was found misses being stable by 0.50 eV where it comes nearest: it has 1 C at 1.42 Å and 1 Si at 1.67 Å.", "At a charge of 0 the defect can capture a hole from the valence-band top, which frees 1.59 eV. The atoms then move, by 0.8 amu^½ Å in mass-weighted distance, and give 0.38 eV to phonons, so the emission peaks at 1.21 eV. Of that relaxation, 0.07 eV is the correction for the cell's size, mostly for the ions' polarisation beyond it. The motion and its forces are only those within the cell. By the forces that set off that motion, the phonons' mean energy is 117 meV, and so the Huang–Rhys factor is 3.3. That makes the band 0.50 eV wide at half its height in the cold, and 0.50 eV at 300 K. The two states' parabolas cross 0.96 eV up, which is the classical barrier to capture without light. Any error in HSE06's gap passes into these energies. Stiff modes rule the phonons' mean energy, so the Huang–Rhys factor is a lower bound. In our tests in GaN, this method's emission peaks were 0.15 to 0.9 eV too low.", "With the Fermi level at the valence-band top, the formation energy is 5.54 eV at a charge of +4 and 5.44 eV at +3. By these runs those charges are never stable, and in a larger cell the defect may not keep them.", "Each charge's spin was chosen at a k-point that splits degenerate levels, and in PBEsol unless another came close there, so a higher one may be the true one. Only its likeliest places were calculated, so a lower one may have been missed. Only the nearest neighbours are listed, so longer bonds may be left out. HSE06 often makes so wide a gap too narrow, by a few tenths of an eV or, in the widest, by over 2 eV, so levels may lie further from one edge or both than is given, and one just inside the true gap may be missed. The edges' error also passes into the formation energies of charged states, and of those with a shallow or localised carrier."]}, "run_times": {"this_property": ["Our DFT code, r²SCAN single point (14 atoms, 64 k-points): 6 s on 4 vCPUs (AMD EPYC).", "Our DFT code, HSE06 single point with band energies (14 atoms, 64 k-points, bands at 1 k-point): 23 s on 16 vCPUs (AMD EPYC).", "Our DFT code, r²SCAN single point with band energies (14 atoms, 169 k-points, bands at 4 k-points): 10 s on 4 vCPUs (AMD EPYC).", "Our DFT code, r²SCAN DFPT Γ-point phonons, permittivity and Born charges with their ground state (14 atoms, 64 k-points, further k-points of its own for the field's response): 23 s on 16 vCPUs (AMD EPYC).", "pydefect, finite-size charge corrections, 32 runs: 2 to 4 s each on 4 vCPUs (AMD EPYC), summing to 1.7 min.", "Its runs, timed or not, include those on the perfect crystal, and any on an element, but not those behind its hull of competing phases."]}}